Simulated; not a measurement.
{"formula": "BaNb7O9", "space_group": "P4/mmm", "property": "optical response and colour of a metal", "method": {"name": "r²SCAN", "program": "dft", "known_error": "In our tests on 21 metals, its reflectance near 633 nm missed the measured one by 4 percentage points in the median, but by 19 to 28 in copper, TiN and AuAl₂, and in an earlier test by 38 in VN."}, "notes": ["The spectrum is that of independent particles, without local fields or spin–orbit coupling. The free electrons' damping isn't calculated, but taken as 0.1 eV. The transitions between bands are smeared by 0.1 eV, and their lifetimes, which would smooth peaks and dips, are left out.", "A reflectance is a flat surface's at normal incidence, and the colour is that of its mirror reflection in daylight. They and ε are means over polarisations. The film is free-standing and has that mean ε, and the sunlight is AM1.5G. The sphere is far smaller than the wavelength, and a value for a range is a mean over photon energy. The dip is the lowest clear local minimum from 390 to 750 nm, and its place is only rough.", "Correlation, which makes the electrons of a narrow d band heavier, is left out, so the real plasma energies are probably lower.", "The lowest plasmon is taken as the first energy at which ε₁ rises through zero with an ε₂ under 2, or under 5 if that zero is sharp. The strongest peak of energy loss can lie far higher. Over 8 eV ε₁ often grazes zero, so the plasmon can be many eV wide, and another zero could have counted. Its energy hasn't been tested against measurement."], "values": {"unscreened_plasma_energy_of_free_electrons_eV": 2.96, "least_unscreened_plasma_energy_over_polarisations_eV": 1.54, "polarisation_of_plasmon_and_onset": "across c", "lowest_plasmon_eV": 13.33, "interband_onset_eV": null, "reflectance_percent": {"450 nm": 39, "550 nm": 47, "633 nm": 45, "650 nm": 46}, "permittivity_at_633_nm": {"ε1": 3.0, "ε2": 15}, "dip_in_reflectance": {"wavelength_nm": 460, "reflectance_percent": 39}, "interband_ε2": {"0.5 eV": 8.4, "0.75 eV": 18, "1 eV": 22, "1.25 eV": 20, "1.5 eV": 17, "2 eV": 15, "3 eV": 11, "5 eV": 6.2}, "colour_CIELAB": {"L*": 73, "a*": -2, "b*": 7, "C*": 7}, "sunlight_absorbed_by_an_opaque_piece_percent": 53, "daylight_through_a_10_nm_film_percent": 33, "width_of_hyperbolic_range_eV": 0.01, "absorption_of_a_small_sphere_in_water_um2_per_um3": {"400 to 700 nm": 19, "700 to 1350 nm": 6.2}, "mean_interband_ε2_from_800_to_2500_nm": 18}, "structure": {"cell": {"a": 4.2, "c": 12.451}, "sites": [["Ba", "1a", 0, 0, 0], ["Nb", "1d", 0.5, 0.5, 0.5], ["Nb", "2h", 0.5, 0.5, 0.1684], ["Nb", "4i", 0, 0.5, 0.3284], ["O", "1c", 0.5, 0.5, 0], ["O", "2e", 0, 0.5, 0.5], ["O", "2g", 0, 0, 0.3344], ["O", "4i", 0, 0.5, 0.1609]], "relaxed_in": "r²SCAN", "starting_structure": "a measured one from the Crystallography Open Database"}, "ground_state": {"method": "r²SCAN", "program": "dft", "energy_above_hull_meV_per_atom": 0, "magnetic_order": "none"}, "notes_on_the_results": {"notes": ["The free electrons' plasma energy is 2.96 eV (3.5 across c and 1.5 along c). The plasmon is given for light polarised across c, where the crystal conducts best. That polarisation's ε₁ first rises through zero at 0.63 eV, but with an ε₂ of 12 that is too damped to count as a plasmon. The lowest zero that is sharp, or has little loss, is the plasmon at 13.33 eV.", "Up to 8 eV, the mean ε₂ of the transitions between bands has local peaks of 23 at 0.9 eV and 6.4 at 4.9 eV. For light polarised across c, the ε₂ of the transitions between bands is already over 1 at 0.3 eV, the lowest energy that is looked at, so no onset is given. A clear window, in which it stays under 1 just above the plasmon, is looked for only where the plasmon lies under 5 eV.", "At 633 nm, by axis, ε is 2.1 + 18i across c and 4.8 + 9.9i along c. Depending on the polarisation, it reflects 50% across c and 36% along c, a contrast of 14 points.", "Between 0.5 and 5 eV, a small sphere of it in water absorbs with its most prominent peak at 3.53 eV, where its cross-section for each volume is 51 μm² per μm³ and ε is −1.1 + 5.0i for the polarisation that absorbs most. The sphere's plasmon needs ε₁ near −3.5 and a small ε₂.", "From 2.08 eV to 2.67 eV, ε₁ is negative for one polarisation and positive for another, and that is the widest of several such stretches. But to count as hyperbolic it has to be larger in size than ε₂ in both, and no such range is 0.05 eV wide. Within that stretch it comes nearest at 2.48 eV, where ε is −1.9 + 11i across c and 6.2 + 11i along c."]}, "run_times": {"this_property": ["r²SCAN single point with independent-particle optics (17 atoms, 300 k-points, 110 empty bands): 47 min on 4 vCPUs (AMD EPYC)."]}}